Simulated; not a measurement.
{"formula": "NdMgSn", "space_group": "I4/mmm", "property": "Mössbauer parameters", "of": {"nucleus": "119Sn"}, "method": {"name": "r²SCAN", "program": "our DFT code", "known_error": "In our tests its isomer shifts missed 27 measured ones by 0.12 mm/s on average, and its splittings were typically a quarter off, and too large for tin(II)."}, "notes": ["The parameters are for atoms at rest. Velocities are for the γ ray of 23.87 keV. The splitting has the sign of eQVzz, for the excited level's tabulated quadrupole moment Q of −132 mb (Stone, IAEA, INDC(NDS)-0833, 2021).", "The isomer shift is against CaSnO₃ or SnO₂, from the density at the nucleus by a straight line that is fitted to the measured shifts of 27 sites. How well it ranks similar crystals hasn't been tested. Any hyperfine field from the 4f moments of Nd is left out.", "Spin–orbit coupling is left out, which can move the gradients at and beside Sn. In our tests it moved some heavy elements' by next to nothing, and Bi's in Bi₂Se₃ by over half.", "The remaining notes are on the crystal's structure and ground state.", "Nd is calculated as trivalent, with its 4f electrons held in the core, so their moment and levels are left out. Its PAW file is pslibrary's, regenerated with an added f projector that was set by agreement with VASP.", "The ground state's values with spin–orbit coupling are our DFT code's without it, plus the changes that VASP finds in r²SCAN, since our DFT code can't add it with our PAW files that hold 4f electrons in the core."], "caution": "The crystal's structure or ground state is in some doubt; see the notes after the results.", "structure": {"cell": {"a": 4.501, "c": 16.217}, "sites": [["Nd", "4e", 0, 0, 0.1649], ["Mg", "4c", 0, 0.5, 0], ["Sn", "4e", 0, 0, 0.3669]], "relaxed_in": "r²SCAN", "starting_structure": "a calculated one from the Materials Project"}, "values": {"sites": {"Sn": {"isomer_shift_mm_per_s": 1.9, "quadrupole_splitting_mm_per_s": -0.57, "Vzz_1e21_V_per_m2": 6.89, "asymmetry": 0, "Vzz_axis": "along c (towards a neighbouring Nd)"}}}, "ground_state": {"method": "r²SCAN", "program": "our DFT code", "energy_above_hull_meV_per_atom": 0, "magnetic_order_without_4f_moments": "none"}, "notes_on_the_results": {"notes": ["By Löwdin's projections, Sn's valence shell holds 1.49 s and 3.55 p electrons, of which the p orbital along the axis of Vzz holds 1.19 electrons, and the two across it 1.18 each on average. These counts move charge from anions to cations, so they compare only between sites with like neighbours, and to about 0.03 electron. In our tests an imbalance of under 0.2 electron followed the gradient poorly. In a few test crystals an s electron was worth about +3.6 mm/s of shift, and a p electron −0.4.", "The remaining notes are on the crystal's structure and ground state.", "Learned potentials relaxed some other structures of this formula and put them higher, and DFT didn't calculate them, so one may still be lower."]}, "run_times": {"this_property": ["Our DFT code, r²SCAN single point with electric field gradients (6 atoms, 2,700 k-points): 8 s on 16 vCPUs (AMD EPYC).", "Our DFT code, r²SCAN single point with electric field gradients (6 atoms, 1,125 k-points): 17 s on 4 vCPUs (AMD EPYC).", "Our DFT code, r²SCAN single point (6 atoms, 512 k-points): 16 s on 4 vCPUs (AMD EPYC).", "Together these used 4.3 vCPU-minutes."]}}